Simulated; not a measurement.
{"formula": "GaTeCl", "space_group": "Pnnm", "property": "point defect", "of": {"defect": "F on Te's site"}, "method": {"name": "r²SCAN+rVV10 supercell at one k-point, searched from several starting structures in PBEsol, corrected for its size, and set against HSE06's band edges", "program": "VASP 6.6.1, with our DFT code for the band edges and the permittivity, and pydefect 0.10.1 for the correction"}, "notes": ["Charges from +1 to −1 were calculated, in a supercell of 48 atoms whose images lie 10.0 Å apart. There, at one mean-value k-point, away from Γ, VASP relaxed twelve defect structures with PBEsol, and then, with r²SCAN+rVV10, the best at each charge that the defect held. A relaxation stops, often at its first step in the second functional, once it is predicted to gain under 4 meV more in the first or 8 meV in the second, and that gain is counted. One that runs out of steps may have up to 50 meV left. The size correction (after Kumagai and Oba) uses a static permittivity of 5.5 to 11.6 by axis.", "Cl₂ and F₂ are taken as no richer than at 1000 K and 1 bar, and all else is at 0 K.", "The remaining notes are on the crystal's structure and ground state.", "The gap in r²SCAN+rVV10 is typically 20 to 30% too narrow, by our tests.", "With spin–orbit coupling a gap in r²SCAN+rVV10 is usually too narrow, so it needn't be nearer the real one than the gap without."], "caution": "Some of these results are doubtful; see the notes after them.", "structure": {"cell": {"a": 5.847, "b": 14.401, "c": 4.086}, "sites": [["Ga", "4g", 0.0168, 0.1875, 0], ["Te", "4g", 0.2417, 0.3455, 0], ["Cl", "4g", 0.2622, 0.0727, 0]], "relaxed_in": "r²SCAN+rVV10", "starting_structure": "a measured one from the Crystallography Open Database"}, "values": {"host_band_gap_eV": 3.03, "stable_charges": [1, -1], "further_charges_may_be_stable": true, "transition_levels": [{"charges": "+1/-1", "above_valence_band_eV": 1.3, "below_conduction_band_eV": 1.72}], "formation_energy_with_fermi_level_at_valence_band_top_eV": {"+1": 0.65, "0": 2.04, "-1": 3.26}, "formation_energy_with_fermi_level_in_mid_gap_eV": 1.75, "growth_for_these_energies": {"favours_the_defect": "most", "chemical_potentials_from_elements_at_0_K_eV": {"F": -3.83, "Te": -0.6}, "in_equilibrium_with": ["solid Ga₃Te₃Cl from the Materials Project", "solid GaCl₂ (structure by analogy)", "solid GaF₃ from the Materials Project"]}, "capture_of_a_carrier": {"charge_before": 1, "captures": "electron", "zero_phonon_line_eV": 1.64, "relaxation_energy_eV": 1.08, "mean_phonon_energy_meV": 13, "huang_rhys_factor": 83.7, "classical_barrier_to_nonradiative_capture_eV": 0.07, "emission_peak_if_radiative_eV": null, "emission_width_at_300_K_eV": null}}, "ground_state": {"method": "r²SCAN+rVV10", "program": "our DFT code", "energy_above_hull_meV_per_atom": 0, "magnetic_order": "none"}, "notes_on_the_results": {"notes": ["Aligned by the mean electrostatic potential, HSE06's valence-band top lies 0.25 eV below r²SCAN+rVV10's, and its conduction-band bottom 0.26 eV above r²SCAN+rVV10's, whose gap is 2.52 eV with the supercell's settings. These values leave out spin–orbit coupling, which narrows the ground state's gap by 0.16 eV. Unless it is said below, a deep level stays put while those edges move, so its depth changes by that edge's shift.", "The level (+1/−1) takes more than one electron at once, but there the charge 0 lies 0.09 eV higher, so near that a negative U isn't shown.", "At a charge of +1, it has 2 Ga at 1.98 Å, where Te had 3 Ga at 2.64 Å (of which 1 Ga is now 3.76 Å away), and lies 1.2 Å off the site, and one Cl atom has moved 0.8 Å towards the defect's site. At a charge of −1, it has 2 Ga at 1.87 to 2.20 Å, where Te had 3 Ga at 2.64 Å (of which 1 Ga is now 2.91 Å away), and lies 1.1 Å off the site, and one Cl atom has moved 0.9 Å towards the defect's site.", "At a charge of +1 the defect can capture an electron from the conduction-band bottom, which frees 1.64 eV. The atoms then move, by 9.0 amu^½ Å in mass-weighted distance, and give 1.08 eV to phonons, so the emission peaks at 0.56 eV. Of that relaxation, 0.12 eV is the correction for the cell's size, mostly for the ions' polarisation beyond it. The motion and its forces are only those within the cell. By the forces that set off that motion, the phonons' mean energy is 13 meV, and so the Huang–Rhys factor is 84. That makes the band 0.28 eV wide at half its height in the cold, and 0.56 eV at 300 K. The two states' parabolas cross 0.07 eV up, which is the classical barrier to capture without light. Any error in HSE06's gap passes into these energies. This capture is at the level (+1/0), 1.39 eV above the valence-band top and 1.64 eV below the conduction-band bottom. That isn't among the levels above, since the state at a charge of 0 misses being stable by 0.09 eV where it comes nearest. In that state, with one unpaired electron and 47% of the atoms' spin on one Ga, it has 2 Ga at 1.94 to 1.98 Å, where Te had 3 Ga at 2.64 Å (of which 1 Ga is now 3.27 Å away), and lies 1.4 Å off the site, and one Cl atom has moved 1.5 Å towards the defect's site. Stiff modes rule the phonons' mean energy, so the Huang–Rhys factor is a lower bound. By these energies so much of what the capture frees goes to phonons that it would hardly give light, so its peak and width are only for information. In our tests in GaN, this method's emission peaks were 0.15 to 0.9 eV too low.", "Only the nearest neighbours are listed, so longer bonds may be left out. HSE06 often makes so wide a gap too narrow, by a few tenths of an eV or, in the widest, by over 2 eV, so levels may lie further from one edge or both than is given, and one just inside the true gap may be missed. The edges' error also passes into the formation energies of charged states, and of those with a shallow or localised carrier.", "The remaining notes are on the crystal's structure and ground state.", "Learned potentials relaxed some other structures of this formula and put them higher, and DFT didn't calculate them, so one may still be lower."], "on_the_method": {"known_error": "Twenty donors' levels were 0.15 eV from measured ones on average, but the seven deeper than 0.1 eV were 0.4 off and the worst 1.4; formation energies were 0.5 eV off for Schottky and Frenkel pairs, nearly all in halides, and a like calculation of neutral oxygen vacancies was 0.8 eV off."}}, "run_times": {"this_property": ["Our DFT code, r²SCAN single point, 2 runs (12 atoms): 10 s (24 k-points) and 18 s (112 k-points) on 4 vCPUs (AMD EPYC).", "Our DFT code, r²SCAN single point with band energies (12 atoms, 24 k-points, bands at 58 k-points): 9 s on 16 vCPUs (AMD EPYC).", "Our DFT code, r²SCAN single point with band energies, 2 runs (12 atoms, 24 k-points): 8 s (bands at 7 k-points) and 17 s (bands at 27 k-points) on 4 vCPUs (AMD EPYC).", "Our DFT code, HSE06 single point with band energies (12 atoms, 24 k-points, bands at 2 k-points): 72 s on 16 vCPUs (AMD EPYC).", "Our DFT code, r²SCAN single point with band energies (12 atoms, 64 k-points, bands at 4 k-points): 17 s on 4 vCPUs (Intel Xeon).", "Our DFT code, r²SCAN DFPT Γ-point phonons, permittivity and Born charges with their ground state (12 atoms, 48 k-points, 210-point k-mesh for the density and further k-points of its own for the field's response): 1.7 min on 16 vCPUs (AMD EPYC).", "pydefect, finite-size charge corrections, 11 runs: 2 to 3 s each on 4 vCPUs (AMD EPYC), summing to 29 s.", "Its runs, timed or not, include those on the perfect crystal, and any on an element, but not those behind its hull of competing phases."]}}